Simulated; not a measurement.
{"formula": "Ba2Au6GaSi", "space_group": "Fm-3m", "property": "Bader charges", "method": {"name": "r²SCAN, with Bader's analysis of the density", "program": "our DFT code", "known_error": "In our tests on over 100 crystals, our DFT code's and VASP's mean charges of an element differed by 0.01 e in the median, and by about 0.3 e at most, in perchlorates, where our DFT code's match a calculation with all the electrons."}, "notes": ["A Bader charge is not an oxidation state: in a salt it's usually smaller, and in an alloy it also counts how the atoms share the space.", "Our own script averages the atoms' charges, and gives any maximum of the density on a bond between two like atoms of a non-metal or metalloid to those atoms.", "Electrons between the atoms, as in an electride, count as an atom's unless the density has a maximum there.", "The values leave out spin–orbit coupling."], "values": {"mean_charges_e": {"Ba": 1.43, "Au": -0.76, "Ga": 0.56, "Si": 1.15}, "mean_basin_volumes_Å3": {"Ba": 26.4, "Au": 28.6, "Ga": 12.8, "Si": 10.2}}, "structure": {"cell": {"a": 9.962}, "sites": [["Ba", "8c", 0.25, 0.25, 0.25], ["Au", "24e", 0.2545, 0, 0], ["Ga", "4a", 0, 0, 0], ["Si", "4b", 0.5, 0.5, 0.5]], "relaxed_in": "r²SCAN", "starting_structure": "a calculated one from the Alexandria database"}, "ground_state": {"method": "r²SCAN", "program": "our DFT code", "energy_above_hull_meV_per_atom": 92, "magnetic_order": "none"}, "run_times": {"this_property": ["Our DFT code, r²SCAN single point with Bader charges (10 atoms, 7×7×7 k-mesh): 17 s on 4 vCPUs (AMD EPYC)."]}}